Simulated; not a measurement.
{"material": "HfO2 with Ba on 6.25% of the cation sites and compensating vacancies on 3.12% of the O sites, as a (111) film at 0% biaxial strain", "series": ["HfO2 with n Ba on cation sites and n anion vacancies, in a cell of 32 formula units, as a (111) film at 0% strain: the number n changes", "Fluorite oxides with 2 Ba on cation sites and 2 anion vacancies, in a cell of 32 formula units, as a (111) film at 0% strain: the host changes", "HfO2 with 2 X on cation sites and 2 anion vacancies, in a cell of 32 formula units, as a (111) film at 0% strain: the element X changes", "HfO2 with 2 Ba on cation sites and 2 anion vacancies, in a cell of 32 formula units, as a (111) film: the strain changes"], "method": "Plane-wave PAW DFT in our DFT code, with static nuclei, in a neutral periodic cell of 32 formula units, Hf30Ba2O62. Structures were searched with the learned potential PET-MAD, which also proposed the steps, and relaxed on r²SCAN+rVV10's forces at the k-point (¼, ¼, ¼). Values in r²SCAN, PBEsol and LDA are each relaxed again in that functional, on its own lattice, and HSE06's are single points on the r²SCAN+rVV10 structures. Energies, gaps and charges are taken on four k-points that include Γ, after a search for lower electronic states, which also tries spin in the main method, and in the others if the gap is narrow. A gap is between the last filled and the first empty level there, a defect's included. The smooth cutoff is centred at 570 eV, or 510 eV in HSE06. The film is a bulk cell with no surfaces, whose plane is held at this strain from the same composition's stress-free polar phase (positive is tensile). It can stretch and shear out of that plane. The polar phase's long axis is a, its polar and spacer layers alternate along b, and its polar axis is c. Space groups are those of the pure oxides. The starting state was tested for a plateau by relaxing its atoms further, towards 0.001 eV/Å, and then its cell if they moved, and any fall of over 0.5 meV per formula unit was kept. The reversed states and any minimum on a route weren't tested so. The cations are in one fixed quasi-random arrangement. Coordinations are Hoppe's effective ones, with their weighted bond lengths. The dopants' and vacancies' sites aren't searched again in the reversed state, so it can differ in energy. Uniform reversal is a climbing elastic band on which the rows of anions along c are held in step, as is the ions' net shift along a and b. The atoms are otherwise free. A barrier is its top over the starting state. That top wasn't tested for a second unstable direction, so a lower way may lie beside it. The polarisation is half the charge that a reversal moves along c, by Berry phases. Those phases, and the images' and the reversed state's energies, are at (¼, ¼, ¼). The steepest slope is the field along c at which the band's own path would run downhill throughout. Nothing is relaxed in a field, so it only estimates the intrinsic coercive field. Real films switch by nuclei and moving walls, at lower fields. The free path holds no atoms, and its barrier depends on the cell's size. It was searched with PET-MAD, on which its way between the saddles rests. The other methods have only the saddle that is highest in the main one.", "known_errors": ["The checks against measurements give mean differences, for r²SCAN+rVV10 unless another method is named. Our marks were set beforehand. A value's is in brackets, and changes between compositions or stresses have to be within 50% of their size, with 80% going the right way.", "The polarisation by the tetragonal route, against spontaneous ones inferred from Y-doped HfO2 films: 12% off on 3 values (mark 20%). This met our marks.", "That polarisation, against √3 times the remanent one of (111) HfO2 films with Ce, Y or Zr: 2.1 times as large on 5 values (mark 20%); the changes are 46% off; 2 of 2 go the right way. This missed our marks. A remanent value counts only the part of a film that is polar and switches.", "The steepest slope of a uniform reversal's energy against its polarisation, on the route where it's least, against the coercive fields along c of (111) HfO2 films with Ce, Y or Zr: 7.7 times as large on 5 values (mark 50%). This missed our marks. Films switch by nuclei and moving walls.", "Barriers have no measured values. Other dopants weren't checked, nor the effects of vacancies or strain.", "VASP's r²SCAN+rVV10 differs by 4% on 22 barriers (of 74 meV per formula unit on average).", "In undoped crystals, on 24 barriers (of 106 meV per formula unit on average), the differences from the RPA are 5% for r²SCAN+rVV10, 7% for r²SCAN, 5% for PBEsol, 9% for LDA and 12% for HSE06.", "The free path is searched twice, the second time harder, and the lower sound one is kept. ", "Our DFT code warns that the Berry phases' mesh is coarse, but 2×2×4 k-points changed 15 polarisations by 0.3% at most.", "Another quasi-random arrangement of the dopants changed 48 uniform barriers by 11% on average, and 37 meV per formula unit at most."], "starting_state": {"r²SCAN+rVV10": {"a_b_c_A": [5.28, 5.011, 5.101], "volume_per_cation_site_A3": 33.73, "by_element": {"Ba": {"coordination": 6.7, "bond_A": 2.599, "bader_charge_e": 1.53}, "Hf": {"coordination": 6.5, "bond_A": 2.125, "bader_charge_e": 2.72}, "O": {"coordination": 3.2, "bond_A": 2.125, "bader_charge_e": -1.36}}, "mean_anion_shifts_from_fluorite_A": {"tetragonal_along_a": 0.354, "polar_along_c": 0.295, "antipolar_along_c": 0.299}, "mean_stress_in_the_plane_GPa": -0.2}, "gap_eV": {"r²SCAN+rVV10": 4.37, "HSE06": 5.44}}, "uniform_reversal": {"by the tetragonal structure": {"motion": "The threefold oxygens go back through their fluorite sites, and the same layers end polar.", "no_band_to_a_reversed_state": "In r²SCAN+rVV10 the reversed state relaxed to a structure nearer to the tetragonal phase. It ended 0.43 Å rms from the pure tetragonal phase, with 5 atoms over 0.7 Å from its sites, and 26% of the way to the antipolar phase."}, "with the layers changing roles": {"motion": "The spacer layers turn polar as the polar ones turn into spacers. Halfway is the Pbcn structure, or the tetragonal one where the antipolar shift vanishes.", "no_band_to_a_reversed_state": "In r²SCAN+rVV10 the reversed state distorted past our own limits for counting it as that phase, or changed its variant. It ended 0.42 Å rms from the pure polar phase, with 10 atoms over 0.7 Å from its sites, and 46% of the way to the tetragonal phase."}, "across the cation planes": {"motion": "The threefold oxygens go on through a plane of cations, by the Pbcm structure. That moves charge the opposite way to the other two routes.", "barrier_meV_per_formula_unit": {"r²SCAN+rVV10": 138.2, "r²SCAN": 146.9, "PBEsol": 137.0, "LDA": 136.5, "HSE06": 157.8}, "polarisation_uC_per_cm2": {"r²SCAN+rVV10": 61.2, "r²SCAN": 62.9, "PBEsol": 61.6, "LDA": 61.0}, "steepest_slope_as_a_field_there_and_back_MV_per_cm": {"r²SCAN+rVV10": [19.8, 17.4], "r²SCAN": [20.5, 17.7], "PBEsol": [20.1, 17.2], "LDA": [20.9, 18.0]}, "reversed_state's_energy_meV_per_formula_unit": {"r²SCAN+rVV10": 0.0, "r²SCAN": 0.0, "PBEsol": 0.0, "LDA": 0.0}, "r²SCAN+rVV10": {"polarisation_normal_to_the_film_uC_per_cm2": 35.5, "anions'_mean_travel_against_the_cations_A": 0.646, "effective_charge_of_an_anion_over_that_travel_e": -2.06, "images": {"charge_switched_uC_per_cm2": [0.0, 6.4, 15.3, 27.1, 41.0, 58.0, 75.7, 92.1, 105.0, 115.1, 122.4], "energy_meV_per_formula_unit": [0.0, 7.5, 36.9, 84.4, 123.0, 138.0, 123.2, 86.5, 44.0, 9.8, 0.0], "largest_force_left_eV_per_A": 0.07}}, "top": {"r²SCAN+rVV10": {"a_b_c_A": [5.311, 4.958, 5.064], "angles_deg": [91.1, 90.0, 90.2], "volume_per_cation_site_A3": 33.33, "by_element": {"Ba": {"coordination": 7.3, "bond_A": 2.639, "bader_charge_e": 1.53}, "Hf": {"coordination": 6.1, "bond_A": 2.112, "bader_charge_e": 2.71}, "O": {"coordination": 3.0, "bond_A": 2.106, "bader_charge_e": -1.36}}, "mean_anion_shifts_from_fluorite_A": {"tetragonal_along_a": 0.354, "polar_along_c": 0.598, "antipolar_along_c": 0.591}, "mean_stress_in_the_plane_GPa": 0.6}, "gap_eV": {"r²SCAN+rVV10": 4.07, "HSE06": 5.11}}}}, "lowest_free_path_found": {"search": "PET-MAD relaxed 2 paths, towards 1 reversed state. The one that was kept, by its r²SCAN+rVV10 top, began as the route across the cation planes, taken by single rows of oxygen. It has 7 high summits in PET-MAD, of which r²SCAN+rVV10 refined 2.", "barrier_meV_per_formula_unit": {"r²SCAN+rVV10": 25.0, "r²SCAN": 29.9, "PBEsol": 26.1, "LDA": 24.5, "HSE06": 31.3}, "PET-MAD": {"deepest_well_on_the_way_under_both_polar_states_meV_per_formula_unit": 22}, "r²SCAN+rVV10": {"barrier_eV_per_cell": 0.8, "barrier_over_the_lowest_uniform_one": 0.18, "rows_of_oxygen_at_the_top": {"under a fifth of the way": 2, "on their way": 2, "over four fifths of the way": 4}}, "top": {"r²SCAN+rVV10": {"a_b_c_A": [5.268, 4.993, 5.116], "angles_deg": [90.1, 90.0, 90.3], "volume_per_cation_site_A3": 33.64, "by_element": {"Ba": {"coordination": 7.2, "bond_A": 2.625, "bader_charge_e": 1.53}, "Hf": {"coordination": 6.5, "bond_A": 2.127, "bader_charge_e": 2.72}, "O": {"coordination": 3.2, "bond_A": 2.127, "bader_charge_e": -1.36}}, "mean_anion_shifts_from_fluorite_A": {"tetragonal_along_a": 0.341, "polar_along_c": 0.739, "antipolar_along_c": 0.736}, "mean_stress_in_the_plane_GPa": 1.7}, "gap_eV": {"r²SCAN+rVV10": 4.47, "HSE06": 5.57}}}, "changes": {"from": "HfO2 with Ba on 6.25% of the cation sites and compensating vacancies on 3.12% of the O sites, stress-free", "the barrier to uniform reversal across the cation planes, in meV per formula unit": {"r²SCAN+rVV10": -1.0, "r²SCAN": -0.7, "PBEsol": -0.7, "LDA": -0.5, "HSE06": -1.9, "methods_agree_on_the_sign": "too close to tell"}, "the barrier on the lowest free path found, in meV per formula unit": {"r²SCAN+rVV10": 1.2, "r²SCAN": 1.2, "PBEsol": 1.1, "LDA": 1.3, "HSE06": -1.8, "methods_agree_on_the_sign": "too close to tell"}, "the polarisation that reverses across the cation planes, in μC/cm²": {"r²SCAN+rVV10": 0.0, "r²SCAN": 0.0, "PBEsol": 0.0, "LDA": 0.0, "methods_agree_on_the_sign": "too close to tell"}}, "r²SCAN+rVV10_structure_at_the_top_across_the_cation_planes": {"cell_A": [[10.622, -0.112, -0.079], [0.066, 9.915, -0.079], [0.066, -0.112, 10.128]], "fractional_positions": {"Ba": "0.9937 0.9679 0.9772; 0.2541 0.4672 0.2204", "Hf": "0.0182 0.0084 0.4860; 0.9820 0.2417 0.2522; 0.9797 0.2461 0.7334; 0.0130 0.5258 0.9641; 0.0223 0.5068 0.4736; 0.9941 0.7288 0.2379; 0.9855 0.7396 0.7075; 0.2345 0.0144 0.2243; 0.2321 0.0177 0.7216; 0.2545 0.2362 0.9693; 0.2663 0.2350 0.4930; 0.2324 0.5093 0.7285; 0.2702 0.7470 0.9768; 0.2679 0.7418 0.4764; 0.5131 0.0203 0.9826; 0.5215 0.0109 0.4813; 0.5010 0.2361 0.2403; 0.4877 0.2346 0.7277; 0.5103 0.5191 0.9823; 0.5122 0.5194 0.4843; 0.4842 0.7449 0.2434; 0.4795 0.7501 0.7376; 0.7419 0.0187 0.2190; 0.7350 0.0174 0.7235; 0.7660 0.2443 0.9747; 0.7691 0.2506 0.4829; 0.7365 0.5149 0.2350; 0.7281 0.5132 0.7304; 0.7506 0.7391 0.9867; 0.7614 0.7329 0.4891", "O": "0.1396 0.1935 0.1204; 0.1299 0.1521 0.3593; 0.1216 0.1548 0.6058; 0.1249 0.1488 0.8467; 0.0303 0.4321 0.2627; 0.1943 0.4188 0.4860; 0.0508 0.4341 0.7160; 0.1845 0.4263 0.9378; 0.1142 0.6638 0.0951; 0.1244 0.6580 0.3632; 0.1313 0.6476 0.6028; 0.1170 0.6745 0.8523; 0.0616 0.9191 0.2346; 0.1977 0.9293 0.4773; 0.0609 0.9244 0.6971; 0.2212 0.9356 0.0057; 0.3820 0.1144 0.1096; 0.3741 0.1096 0.3526; 0.3794 0.0987 0.6031; 0.3756 0.1083 0.8542; 0.4360 0.3349 0.4452; 0.3108 0.3243 0.7101; 0.4163 0.3484 0.0188; 0.3880 0.6347 0.0984; 0.3878 0.6101 0.3624; 0.3753 0.6060 0.6090; 0.3709 0.5982 0.8547; 0.3138 0.8360 0.2495; 0.4475 0.8297 0.4761; 0.3029 0.8326 0.7342; 0.4510 0.8351 0.9438; 0.6280 0.1593 0.1070; 0.6300 0.1457 0.3569; 0.6236 0.1589 0.6018; 0.6172 0.1532 0.8573; 0.5550 0.4290 0.2256; 0.6874 0.4318 0.4899; 0.5515 0.4230 0.7268; 0.6858 0.4270 0.9647; 0.6252 0.6525 0.1055; 0.6306 0.6536 0.3548; 0.6232 0.6565 0.6106; 0.6210 0.6552 0.8547; 0.5653 0.9270 0.2224; 0.6969 0.9210 0.4872; 0.5585 0.9306 0.7096; 0.6954 0.9331 0.9825; 0.8685 0.1351 0.1122; 0.8763 0.0891 0.3575; 0.8754 0.1016 0.6049; 0.8570 0.1190 0.8467; 0.7976 0.3303 0.2691; 0.9484 0.3191 0.4807; 0.8032 0.3322 0.7061; 0.9351 0.3424 0.9481; 0.8736 0.5970 0.1044; 0.8692 0.6119 0.3583; 0.8704 0.5981 0.6068; 0.8732 0.6203 0.8578; 0.8284 0.8387 0.1747; 0.9386 0.8228 0.4978; 0.8208 0.8429 0.7619"}}, "run_times": ["tighter r²SCAN+rVV10 relaxations of the phases in our DFT code, 6 runs (94 atoms): 53 to 87 s each on 8 vCPUs (AMD EPYC, AMD EPYC 9755).", "one route's r²SCAN+rVV10 relaxations and elastic bands in our DFT code, with starts and steps from PET-MAD, 3 runs (94 atoms): 324 to 1,302 s each on 8 vCPUs (AMD EPYC 9755).", "a search for paths with PET-MAD, and its r²SCAN+rVV10 saddles in our DFT code, 2 runs (94 atoms): 655 to 751 s each on 16 vCPUs (AMD EPYC 9755, Intel Xeon 6975P-C).", "r²SCAN+rVV10 single points in our DFT code, with a search for lower electronic states and Bader charges (94 atoms): 1,819 s on 8 vCPUs (AMD EPYC 9755).", "the phases, bands and saddle relaxed again in r²SCAN, in our DFT code, with steps from PET-MAD (94 atoms): 922 s on 8 vCPUs (AMD EPYC 9755).", "tighter r²SCAN relaxations of the phases in our DFT code (94 atoms): 345 s on 8 vCPUs (AMD EPYC 9755).", "r²SCAN single points in our DFT code, with a search for lower electronic states (94 atoms): 1,026 s on 8 vCPUs (AMD EPYC 9755).", "the phases, bands and saddle relaxed again in PBEsol, in our DFT code, with steps from PET-MAD (94 atoms): 837 s on 8 vCPUs (AMD EPYC 9755).", "tighter PBEsol relaxations of the phases in our DFT code (94 atoms): 230 s on 8 vCPUs (AMD EPYC 9755).", "PBEsol single points in our DFT code, with a search for lower electronic states (94 atoms): 178 s on 8 vCPUs (AMD EPYC 9755).", "the phases, bands and saddle relaxed again in LDA, in our DFT code, with steps from PET-MAD (94 atoms): 905 s on 8 vCPUs (AMD EPYC 9755).", "tighter LDA relaxations of the phases in our DFT code (94 atoms): 225 s on 8 vCPUs (AMD EPYC 9755).", "LDA single points in our DFT code, with a search for lower electronic states (94 atoms): 194 s on 8 vCPUs (AMD EPYC 9755).", "HSE06 single points in our DFT code, with a search for lower electronic states (94 atoms): 63 s on one H100.", "r²SCAN+rVV10 single points in our DFT code, with a search for lower electronic states and Berry phases (94 atoms): 877 s on 8 vCPUs (AMD EPYC 9755).", "r²SCAN single points in our DFT code, with a search for lower electronic states and Berry phases (94 atoms): 783 s on 8 vCPUs (AMD EPYC 9755).", "PBEsol single points in our DFT code, with a search for lower electronic states and Berry phases (94 atoms): 257 s on 8 vCPUs (AMD EPYC 9755).", "LDA single points in our DFT code, with a search for lower electronic states and Berry phases (94 atoms): 185 s on 8 vCPUs (AMD EPYC 9755)."]}